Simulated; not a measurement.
{"formula": "Th5Sb4As", "space_group": "R-3m", "property": "Mössbauer parameters", "of": {"nucleus": "121Sb"}, "method": {"name": "r²SCAN+rVV10", "program": "dft", "known_error": "In our tests its isomer shifts missed 16 measured ones by 0.5 mm/s on average, and its quadrupole couplings missed 83 measured ones of various elements, three of them Sb's, by 10% in the median."}, "notes": ["The parameters are for atoms at rest. Velocities are for the γ ray of 37.13 keV. The coupling is eQVzz, for the ground level's tabulated quadrupole moment Q of −543 mb (Stone, IAEA, INDC(NDS)-0833, 2021). A site's number counts its element's sites in the structure's order.", "The isomer shift is against InSb, from the density at the nucleus by a straight line that is fitted to the measured shifts of 16 sites. In our tests that line put InSb itself at +0.47 mm/s, and not at zero. How well it ranks similar crystals hasn't been tested.", "Spin–orbit coupling is left out, which can move the gradients at and beside Th and Sb. In our tests it moved some heavy elements' by next to nothing, and Bi's in Bi₂Se₃ by over half."], "caution": "Some of these results are doubtful; see the notes after them.", "structure": {"cell": {"a": 4.418, "c": 54.892}, "sites": [["Th", "3a", 0, 0, 0], ["Th", "6c", 0, 0, 0.1957], ["Th", "6c", 0, 0, 0.4016], ["Sb", "6c", 0, 0, 0.1026], ["Sb", "6c", 0, 0, 0.2991], ["As", "3b", 0, 0, 0.5]], "relaxed_in": "r²SCAN+rVV10", "starting_structure": "a guess, made by putting other elements into another crystal's structure, and relaxing or resizing it with learned potentials"}, "values": {"sites": {"Sb1": {"isomer_shift_mm_per_s": 1.42, "quadrupole_coupling_mm_per_s": 0.13, "Vzz_1e21_V_per_m2": -0.29, "asymmetry": 0, "Vzz_axis": "along c"}, "Sb2": {"isomer_shift_mm_per_s": 1.42, "quadrupole_coupling_mm_per_s": -0.33, "Vzz_1e21_V_per_m2": 0.76, "asymmetry": 0, "Vzz_axis": "along c"}}, "mean_isomer_shift_mm_per_s": 1.42}, "ground_state": {"method": "r²SCAN+rVV10", "program": "dft", "energy_above_hull_meV_per_atom": 8, "magnetic_order": "none"}, "notes_on_the_results": {"notes": ["At Sb1, a coarser mesh of k-points changes the quadrupole coupling by 0.01 mm/s.", "By Löwdin's projections, Sb1's valence shell holds 1.48 s and 3.76 p electrons, of which the p orbital along the axis of Vzz holds 1.25 electrons, and the two across it 1.26 each on average; Sb2's valence shell holds 1.47 s and 3.74 p electrons, of which the p orbital along the axis of Vzz holds 1.24 electrons, and the two across it 1.25 each on average. These counts move charge from anions to cations, so they compare only between sites with like neighbours, and to about 0.03 electron. In our tests an imbalance of under 0.2 electron followed the gradient poorly. In a few test crystals an s electron was worth about −19 mm/s of shift, and a p electron +1."]}, "run_times": {"this_property": ["r²SCAN+rVV10 single point with electric field gradients, 2 runs (10 atoms): 18 s (675 k-points) and 37 s (1,568 k-points) on 16 vCPUs (Intel Xeon).", "r²SCAN+rVV10 single point (10 atoms, 361 k-points): 27 s on 16 vCPUs (Intel Xeon).", "Together these used 22 vCPU-minutes."]}}